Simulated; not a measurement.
{"formula": "LaTaRh2Sb2", "space_group": "Pmn2_1", "property": "Mössbauer parameters", "of": {"nucleus": "121Sb"}, "method": {"name": "r²SCAN", "program": "dft", "known_error": "In our tests its isomer shifts missed 16 measured ones by 0.5 mm/s on average, and its quadrupole couplings missed 83 measured ones of various elements, three of them Sb's, by 10% in the median."}, "notes": ["The parameters are for atoms at rest. Velocities are for the γ ray of 37.13 keV. The coupling is eQVzz, for the ground level's tabulated quadrupole moment Q of −543 mb (Stone, IAEA, INDC(NDS)-0833, 2021). A site's number counts its element's sites in the structure's order.", "The isomer shift is against InSb, from the density at the nucleus by a straight line that is fitted to the measured shifts of 16 sites. In our tests that line put InSb itself at +0.47 mm/s, and not at zero. How well it ranks similar crystals hasn't been tested.", "Spin–orbit coupling is left out, which can move the gradients at and beside Ta and Sb. In our tests it moved some heavy elements' by next to nothing, and Bi's in Bi₂Se₃ by over half.", "Where the asymmetry is near 1, the signs and Vzz's axis say little."], "caution": "The crystal's structure or ground state is in some doubt; see the notes after the results.", "structure": {"cell": {"a": 4.483, "b": 9.324, "c": 6.5}, "sites": [["La", "2a", 0, 0.1174, 0], ["Ta", "2a", 0, 0.6126, 0.0055], ["Rh", "2a", 0, 0.3976, 0.2682], ["Rh", "2a", 0, 0.8266, 0.2218], ["Sb", "2a", 0, 0.1513, 0.4961], ["Sb", "2a", 0, 0.6183, 0.5191]], "relaxed_in": "r²SCAN", "starting_structure": "a calculated one from the Open Quantum Materials Database"}, "values": {"sites": {"Sb1": {"isomer_shift_mm_per_s": 1.62, "quadrupole_coupling_mm_per_s": 3.96, "Vzz_1e21_V_per_m2": -9.04, "asymmetry": 0.59, "Vzz_axis": "along c"}, "Sb2": {"isomer_shift_mm_per_s": 2.14, "quadrupole_coupling_mm_per_s": -3.22, "Vzz_1e21_V_per_m2": 7.35, "asymmetry": 0.92, "Vzz_axis": "along c"}}, "mean_isomer_shift_mm_per_s": 1.88}, "ground_state": {"method": "r²SCAN", "program": "dft", "energy_above_hull_meV_per_atom": 54, "magnetic_order": "none"}, "notes_on_the_results": {"notes": ["By Löwdin's projections, Sb1's valence shell holds 1.52 s and 3.66 p electrons, of which the p orbital along the axis of Vzz holds 1.24 electrons, and the two across it 1.21 each on average; Sb2's valence shell holds 1.51 s and 3.59 p electrons, of which the p orbital along the axis of Vzz holds 1.18 electrons, and the two across it 1.21 each on average. These counts move charge from anions to cations, so they compare only between sites with like neighbours, and to about 0.03 electron. In our tests an imbalance of under 0.2 electron followed the gradient poorly. In a few test crystals an s electron was worth about −19 mm/s of shift, and a p electron +1.", "The remaining notes are on the crystal's structure and ground state.", "Without spin–orbit coupling, a narrow gap in r²SCAN of a compound of Sb, Te, Hg or Tl can be too wide as well as too narrow."]}, "run_times": {"this_property": ["r²SCAN single point with electric field gradients (12 atoms, 140 k-points): 43 s on 4 vCPUs (AMD EPYC).", "r²SCAN single point (12 atoms, 140 k-points): 53 s on 4 vCPUs (AMD EPYC).", "Together these used 6.4 vCPU-minutes."]}}